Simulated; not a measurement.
{"property": "adsorption energy", "adsorbate": "CF3COOH", "adsorbate_name": "trifluoroacetic acid", "adsorbate_formula": "C2HF3O2", "surface": "bare CoSi₂(111), ending in a Si–Co–Si trilayer", "series": ["Adsorption of the carboxylic acids, RCOOH, on bare CoSi₂(111), ending in a Si–Co–Si trilayer, changing the group R", "Adsorption of CF3COOH on bare silicides and aluminides, changing the compound"], "definition": "The energy of the slab with one adsorbate, less those of the relaxed clean slab and the free adsorbate, so that a negative one means binding. It has no zero-point, thermal or spin–orbit term.", "method": "Plane-wave PAW DFT, with a dipole correction and Gaussian smearing of 0.2 eV, extrapolated to none. r²SCAN+rVV10 relaxed the slabs at a cutoff of 570 eV with a shifted 3×3 mesh. rev-vdW-DF2 and vdW-DF2 each relaxed the lowest structure and its references again, with no search of its own (so a looser form may be lower in it) and with the slab scaled to its own lattice, at 510 eV (570 for vdW-DF2). The free adsorbate is in a box, at Γ with 0.01 eV of smearing. The DFT code's cutoffs are the middle of a smooth edge, and its single points have its search for lower electronic states. The slab's runs have no spin.", "slab": "The slab was cut from the bulk crystal, with 3 Si–Co–Si trilayers. The lowest is held at the bulk's places. Its cell has 54 Si and 27 Co, and one adsorbate on one side, which is 0.91 per nm².", "search": "The learned potential PET-MAD with D3 and another learned potential proposed poses from 240 starts and 48 further moves. DFT took a few steps in 12 trials, and went on to relax 3. The search was for the whole molecule, and didn't look for its reactions, whose products may lie much lower. Starts were put in contact, so a barrier may lie between the gas and a structure here.", "known_errors": "This sort of face wasn't checked against measurements. On others r²SCAN+rVV10 mostly bound small adsorbates too strongly, with mean errors of 23% for atoms, radicals and CO on bare metals, 31% for other molecules there and 41% on bare conducting compounds. Against the RPA on its own structures, on Cu, Ru, Mo and TiN, r²SCAN+rVV10 bound molecules more strongly by 0.42 eV on average (44%, in 38 cases), and atoms and radicals by 0.45 eV (12%, in 17). rev-vdW-DF2 did so by 21% and 13%. In 70 random cases, two searches that were at least as thorough as this one differed by over 0.05 eV in five (by up to 1.2 eV, or about 50%), and in a sixth only one of them found a minimum with the molecule whole. So a lower structure is missed in a few per cent or more. In 25 cases, 1.3 to 2 times the area moved the energy by 0.02 eV on average (1%), and 0.19 at most. On ten metallic faces two more held layers moved CO's and O's energies by 0.06 eV on average (2%), and by 0.13 at most.", "doubts": ["Some of these results are doubtful; see the notes after them."], "adsorption_energy_eV": {"r²SCAN+rVV10": -1.2, "rev-vdW-DF2": -0.84, "vdW-DF2": null}, "why_null": {"vdW-DF2": "It didn't keep this form in that functional. It is split into OH (bonded to the surface's Si) and C2F3O (bonded to the surface's Si). Within the adsorbate 1 C–O bond opened."}, "agreement": "The 2 functionals agree on the sign. They span 0.36 eV, or 30% of r²SCAN+rVV10's value.", "lower_product_from_another_start": {"about": "So in r²SCAN+rVV10 the whole adsorbate is at best metastable. The barrier to this wasn't calculated and may be high, and other products may lie lower.", "binding": "It is split into OH (bonded to the surface's Co and Si) and C2F3O (bonded to the surface's Co and Si). Within the adsorbate 1 C–O bond opened.", "energy_from_the_same_zero_eV": {"r²SCAN+rVV10": -2.16, "rev-vdW-DF2": -1.7, "vdW-DF2": -1.14}}, "log10_of_the_desorption_rate_per_s": {"about": "Only an estimate, which takes the binding energy for the barrier. Its prefactor of 1e16 per second is assumed, and could be off by two or three powers of ten. Each 0.1 eV of error in the energy is about another, and r²SCAN+rVV10 mostly binds too strongly, so the true rate is probably higher, and may lie outside the range. A reaction may come first.", "150 °C": {"r²SCAN+rVV10": 2, "range_over_the_functionals": [2, 6]}, "300 °C": {"r²SCAN+rVV10": 5, "range_over_the_functionals": [5, 9]}}, "in_r²SCAN+rVV10": {"geometry": {"about": "A bond here is a distance within 0.4 Å of the sum of two covalent radii, or 0.3 Å with H.", "binding": "2 of its O are each bonded to 1 Si of the surface; 1 of its C is bonded to 1 Si of the surface.", "bonds_to_the_surface": {"adsorbate O (which had bonds to 1 C) to surface Si": {"ang": [1.73], "bond_index_ICOBI": [0.62]}, "adsorbate O (which had bonds to 1 C and 1 H) to surface Si": {"ang": [1.91], "bond_index_ICOBI": [0.42]}, "adsorbate C (which had bonds to 1 C and 2 O) to surface Si": {"ang": [2.03], "bond_index_ICOBI": [0.7]}}, "height_of_its_lowest_O_over_the_outermost_Si_ang": 1.39, "its_most_changed_bonds_free_and_adsorbed_ang": {"C–O": [[1.335, 1.544], [1.194, 1.357]], "C–C": [[1.545, 1.533]], "C–F": [[1.34, 1.352], [1.326, 1.331], [1.34, 1.336]]}, "largest_move_in_the_slab_but_for_H_ang": {"Co": 0.86}, "shortest_distance_to_its_periodic_images_ang": 7.77}, "parts_of_the_energy_eV": {"straining_the_slab": 0.92, "straining_the_adsorbate": 3.67, "joining_the_two_in_those_shapes": -5.79}, "rVV10's_term_within_the_whole_eV": -0.4, "bader_charges_e": {"net_on_the_adsorbate's_atoms": -1.6, "at_its_closest_bonds_before_and_after": {"adsorbate O (which had bonds to 1 C)": [-1.18, -1.38], "adsorbate O (which had bonds to 1 C and 1 H)": [-1.14, -1.22], "adsorbate C (which had bonds to 1 C and 2 O)": [1.75, 0.47], "surface Si": [0.41, 0.99]}}, "dipole_of_the_free_adsorbate_debye": 2.21, "work_function_clean_and_covered_eV": [5.33, 5.05], "other_relaxed_structures": [{"binding": "1 of its O is bonded to 1 Co and 1 Si of the surface; 1 of its C is bonded to 1 Si of the surface.", "closest_bonds": ["adsorbate O (which had bonds to 1 C) to surface Si, 1.75 Å", "adsorbate O (which had bonds to 1 C) to surface Co, 2.03 Å"], "energy_from_the_same_zero_eV": -0.86}], "structure": {"about": "In Å, from the slab's nearest atom, with z along the outward normal.", "cell_ang": [[11.259, 0.0, 0.0], [-5.629, 9.75, 0.0], [0.0, 0.0, 29.0]], "adsorbate": ["O 2.03 2.14 1.60", "C 2.10 0.60 1.60", "O 0.82 0.14 1.52", "C 2.63 0.30 3.01", "F 3.87 0.75 3.16", "F 1.86 0.88 3.95", "F 2.62 -1.02 3.22", "H 1.41 2.41 2.30"], "nearest_atoms_of_the_slab": ["Si 0.00 0.00 0.00", "Si 1.74 3.07 -0.04", "Si 3.35 0.07 0.09", "Co 1.69 1.07 -1.35", "Si 1.73 -1.24 -1.30", "Co -0.15 -2.23 -0.59", "Si 3.70 2.15 -1.27", "Co 3.59 4.27 -0.55", "Co -2.01 1.00 -0.47", "Si -0.27 2.16 -1.25", "Co -0.13 4.26 -0.46", "Co 3.59 -2.17 -0.47", "Si 1.72 -3.34 0.13", "Si 5.49 3.19 0.17"]}}, "as_the_other_functionals_relaxed_it": {"rev-vdW-DF2": {"lattice_longer_by_percent": 0.8, "bond_from_its_O_to_Si_ang": 1.75}}, "orbital_levels_from_the_vacuum_eV": {"about": "An empty level within 1.2 eV of the vacuum is left out.", "r²SCAN+rVV10": {"free_adsorbate": {"highest_filled": -7.88, "lowest_empty": -2.14}}}, "notes_on_the_results": {"doubts": ["An atom of the slab more than 5 Å from the adsorbate moved by 0.7 Å, so the value may depend on the size of the cell."]}, "runs_below": "They are those on the slab with its adsorbate, and any that ran out of memory. The references' had like inputs, and are left out with their warnings. The first steps were stopped after six on purpose, which the DFT code can call a failure.", "run_times": ["relaxations with a learned potential, and not DFT (89 atoms): 36 s on one shared H100.", "search for poses with the learned potential PET-MAD-S 1.6.0 and D3 (89 atoms): 1,337 s on 16 vCPUs (AMD EPYC).", "r²SCAN+rVV10 first steps from several poses in the DFT code, 4 runs (89 atoms): 1,038 to 5,591 s each on 8 vCPUs (AMD EPYC, Intel Xeon).", "r²SCAN+rVV10 relaxation, 3 runs (89 atoms): 125 to 776 s each on 8 vCPUs (AMD EPYC).", "r²SCAN+rVV10 single point, 3 runs (89 atoms): 436 to 2,060 s each on 8 vCPUs (Intel Xeon).", "rev-vdW-DF2 relaxation, 2 runs (89 atoms): 251 to 337 s each on 8 vCPUs (AMD EPYC, Intel Xeon).", "rev-vdW-DF2 single point, 2 runs (89 atoms): 63 to 107 s each on 8 vCPUs (AMD EPYC).", "vdW-DF2 relaxation, 2 runs (89 atoms): 711 to 1,780 s each on 8 vCPUs (Intel Xeon).", "vdW-DF2 single point, 2 runs (89 atoms): 135 to 221 s each on 8 vCPUs (AMD EPYC, Intel Xeon)."]}